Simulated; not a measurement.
{"step": "CH3CH(CH2)CH3* → CH3C(CH2)CH3* + H*", "abbreviations": {"CH3CH(CH2)CH3": "isobutyl, C4H9"}, "face": "θ-CuAl₂(001)", "about": "Part of a network of reactions for the thermal atomic layer deposition of CuAl2 on itself. The slab was cut from the crystal at rev-vdW-DF2's lattice (a = 6.044, c = 4.870 Å), and is 7.1 Å thick, with its lowest 55% of atoms held and Al outermost. In rev-vdW-DF2 it had the lowest surface energy of 29 endings of 9 low-index faces that aren't polar, each in its smallest cell, at chemical potentials midway between those of the film's equilibria with its two neighbouring solids. In rev-vdW-DF2's tests of this slab with Cl, CO and an adatom, a finer k-mesh than the energies' moved an energy of adsorption by up to 0.07 eV (5.8%), a wider cell (where the site was the same) by 0.02 eV (1.8%), and more held layers by 0.10 eV (8.0%), where the percentages are of those energies' mean size. The film is taken to be this form of the crystal, though it may grow in another, or be amorphous.", "method": "Plane-wave PAW DFT in our DFT code. rev-vdW-DF2 made the structures and vibrations, from starts that learned potentials proposed, and r²SCAN+rVV10, optB88-vdW and RPBE are single points on those structures. optB88-vdW is close kin to rev-vdW-DF2, so their agreement shows little, and RPBE has no dispersion, so it binds large fragments too weakly. A star marks what is adsorbed. Each fragment is alone in its cell on a clean face, where a film that grows is crowded and rough. Energies are electronic, with no zero-point energy unless they say so. The slab is Al64Cu24, with its lowest 48 atoms held, in a cell of 1.46 nm² by 25 Å, with a dipole correction. Its k-mesh is 3×3 for structures and 3×3 for energies, which are extrapolated from a Gaussian smearing of 0.2 eV. Each energy had a search for lower electronic states. rev-vdW-DF2's also tested for a magnet, and the other methods have spin only where it found one. Wavenumbers are with the slab held still, so by the reduced mass the stretch of a bond to one of its atoms is too low, by up to about half where that atom is much the lighter. Reactants and products are each at their lowest found, and apart, from runs that aren't among those timed here. Atoms count as bonded within 1.22 times the sum of their covalent radii plus 0.1 Å, and hollows of different stacking aren't told apart.", "search": "The learned potential PET-MAD began 18 scans and 40 guesses with the bonds half made, and refined the lowest, which it also tried at 24 other places. Another learned potential climbed from 32 copies of the lowest tops. DFT tried 4 of the lowest paths, and a lower one may exist. Moves between sites and conformers are taken to be faster than the step. One calculator jumped between all these structures, which is the likely cause of any warning on its trajectory's energy.", "known_errors": ["Against 15 barriers of small molecules on Ru, Rh, Ir and NiAl, derived from measurements (three are those of functionals that match molecular beams, one of them RPBE), the mean absolute error was 0.41 eV (46% of the mean size) in rev-vdW-DF2, 0.50 (55%) in r²SCAN+rVV10, 0.35 (39%) in optB88-vdW and 0.16 (18%) in RPBE. On average rev-vdW-DF2 put the 7 from the gas 0.56 eV (77%) too low, the 5 splittings on the surface 0.29 eV (31%) too low and the 3 recombinations 0.28 eV (22%) too high. In rev-vdW-DF2, 29 differences between them of over 0.2 eV (0.87 on average) were 58% off, and 86% had the right sign. So rev-vdW-DF2 missed our pass mark (0.2 eV and 25%, with differences under 50% off and 85% right in sign). RPBE met it. Trends between faces are barely tested. No measured case had a halogen, a precursor or a large ligand, or was on Mo or a silicide.", "A random 162 steps were searched again on PET-MAD alone, about three times as hard and from another seed. In rev-vdW-DF2 its top was over 0.1 eV lower (about 14% of a typical barrier) in 24, and that much higher in 11. Only 10 of the lower ones were converged saddles that lead to the products, and those were at most 0.5 eV lower.", "As a test of the program alone, VASP made r²SCAN+rVV10 single points on the same structures for 1099 steps of smaller fragments without spin. Its barriers differed from our DFT code's by a mean 0.004 eV (0.6% of their mean size), and by at most 0.03."], "outcome": "The top is a saddle that was converged on DFT's forces, with a negative curvature along its mode. DFT relaxations from its two sides gave the structures before and after it. Those could stop at 0.05 eV/Å, so either may be a shelf and no true minimum.", "top_above_the_reactants_eV": {"rev-vdW-DF2": 0.9, "r²SCAN+rVV10": 0.96, "optB88-vdW": 0.9, "RPBE": 1.03, "range": "0.13 eV, 14% of their mean size (0.06 eV without RPBE)"}, "reaction_energy_eV": {"rev-vdW-DF2": 0.27, "r²SCAN+rVV10": 0.19, "optB88-vdW": 0.22, "RPBE": 0.54, "range": "0.35 eV, 115% of their mean size (0.08 eV without RPBE)", "signs": "agree"}, "rates": {"about": "By transition-state theory, at kT/h over the highest in free energy of the top and the two sides, with no tunnelling, diffusion or count of equivalent paths. Where two fragments meet, a constant is per site, and is to be multiplied by both coverages. The adsorbate's atoms vibrate harmonically on a rigid slab, with imaginary modes and those under 50 cm⁻¹ raised to that, which understates the entropy of what is loosely bound.", "°C": [200, 300, 400], "forward": {"rev-vdW-DF2_zero_point_change_to_the_top_eV": -0.16, "rev-vdW-DF2_prefactor_over_the_top_at_300_°C_per_s": "4.3e+12", "log10_rate_constant_per_s": {"rev-vdW-DF2": [4.7, 6.2, 7.2], "r²SCAN+rVV10": [4.0, 5.6, 6.7], "optB88-vdW": [4.7, 6.2, 7.2], "RPBE": [3.3, 5.0, 6.2], "range": [1.4, 1.2, 1.0], "range_without_RPBE": [0.7, 0.6, 0.5]}}, "backward": {"rev-vdW-DF2_zero_point_change_to_the_top_eV": 0.01, "rev-vdW-DF2_prefactor_over_the_top_at_300_°C_per_s": "2.6e+13", "log10_rate_constant_per_s": {"rev-vdW-DF2": [6.5, 7.7, 8.6], "r²SCAN+rVV10": [5.0, 6.5, 7.6], "optB88-vdW": [6.0, 7.4, 8.3], "RPBE": [8.0, 9.0, 9.7], "range": [3.0, 2.5, 2.1], "range_without_RPBE": [1.5, 1.2, 1.0]}}}, "in_rev-vdW-DF2": {"apart": {"CH3CH(CH2)CH3*": "C to 1 Al", "CH3C(CH2)CH3*": "C to 1 Al (×2)", "H*": "H to 1 Al"}, "along_the_path": {"before": {"eV_against_the_top_on_the_structures_mesh": -0.88, "parting_C4–H5_Å": 1.13, "bonded": "C to 1 Al"}, "top": {"eV_against_the_top_on_the_structures_mesh": 0.0, "parting_C4–H5_Å": 1.97, "bonded": "C to 1 Al; H to 1 Al"}, "after": {"eV_against_the_top_on_the_structures_mesh": -0.11, "parting_C4–H5_Å": 3.01, "bonded": "H to 1 Al"}}, "at_the_top": {"bonds_to_the_slab_Å": {"C1–Al(s)": [2.22], "H5–Al(s)": [1.65]}, "own_bonds_Å": {"C1–C4": 1.4, "C4–C6": 1.5, "C4–C10": 1.5}, "bader_charge_e": -0.87, "bader_charges_e": {"C1": -0.42, "C4": 0.01, "C6": 0.03, "C10": 0.03}, "work_function_eV": {"clean": 4.06, "with_it": 3.61}, "largest_move_of_a_slab_atom_Å": 0.38, "wavenumbers_cm-1": "201i 43 87 97 134 157 203 204 359 394 407 547 599 722 791 820 900 961 1008 1011 1027 1275 1319 1342 1354 1411 1413 1421 1437 1467 1567 2904 2906 2960 2970 2972 3021 3024 3057", "structure_Å": "C1 0.00 0.00 2.48; H2 1.01 0.41 2.59; H3 -0.80 0.75 2.42; C4 -0.29 -1.20 3.13; H5 -0.38 -2.60 1.75; C6 0.81 -1.98 3.77; H7 0.54 -3.03 3.95; H8 1.73 -1.95 3.15; H9 1.07 -1.52 4.74; C10 -1.70 -1.50 3.54; H11 -1.90 -1.04 4.52; H12 -2.43 -1.08 2.83; H13 -1.88 -2.58 3.64; Al(s) 0.16 -0.33 0.28; Al(s) -0.75 -3.25 0.28"}}, "run_times": ["a search for a fragment's poses with the learned potential PET-MAD (101 atoms): 1,147 s on 16 vCPUs (AMD EPYC).", "a search for a step's saddles with the learned potential PET-MAD (101 atoms): 807 s on 16 vCPUs (AMD EPYC).", "rev-vdW-DF2 search for a saddle and its ends in our DFT code, with the learned potential PET-MAD choosing the steps, 2 runs (101 atoms): 994 to 1,060 s each on 16 vCPUs (AMD EPYC).", "rev-vdW-DF2 relaxation of a slab in our DFT code (88 atoms): 45 s on 16 vCPUs (AMD EPYC).", "rev-vdW-DF2 single point on a slab in our DFT code, with a search for lower electronic states, 3 runs (88 to 101 atoms): 29 to 251 s each on 16 vCPUs (AMD EPYC).", "r²SCAN+rVV10 single point on a slab in our DFT code, with a search for lower electronic states, 2 runs (88 to 101 atoms): 112 to 158 s each on 16 vCPUs (AMD EPYC).", "optB88-vdW single point on a slab in our DFT code, with a search for lower electronic states, 2 runs (88 to 101 atoms): 32 to 84 s each on 16 vCPUs (AMD EPYC, Intel Xeon).", "RPBE single point on a slab in our DFT code, with a search for lower electronic states, 2 runs (88 to 101 atoms): 34 to 43 s each on 16 vCPUs (AMD EPYC).", "searches for saddles and their ends with a learned potential, and not DFT (101 atoms): 7 s on one shared H100.", "rev-vdW-DF2 force constants of an adsorbate by finite differences in our DFT code, 3 runs (101 atoms): 552 to 1,026 s each on 16 vCPUs (AMD EPYC, Intel Xeon)."]}